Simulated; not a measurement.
{"material": "amorphous Sr₀.₇Ga₀.₃O₁.₁₅ on GaN", "family": "amorphous insulators on GaN and silicon carbide", "design": {"channel": "GaN", "host": "Sr", "guest": "Ga", "share": 0.3, "nitrogen": 0}, "what": "one cell of amorphous Sr₀.₇Ga₀.₃O₁.₁₅", "formula": "Ga14Sr33O54", "method": "Quenched from the melt with the learned potential PET-MAD, which also gave the vibrations, and relaxed with its cell in r²SCAN (our DFT code). The gap with vibrations is from one snapshot, so its difference from the gap at rest is noisy. A gap is at Γ. It passes over one filled level for every 20 anions, and up to as many empty ones that are spread over fewer than ten atoms. Our DFT code is version 0.2.0, and VASP is version 6.6.1, in our patched build r10. PET-MAD gives forces in two ways, as the gradient of its energy and by a quicker direct prediction, which needn't agree with it. This cell was quenched with the gradient, and the glasses in the method's own check against measurements with the direct forces. The optical permittivity is from r²SCAN in VASP.", "check_against_measurements": {"summary": "Barriers for holes were compared with 18 photoemission values from three groups, mostly of simple oxides on GaN. A change of insulator within one group's values was 0.63 eV off, against 1.03 eV for predicting no change, but among the metal oxides alone it was hardly better than predicting no change. Barriers for electrons failed the same check (1.6 eV off, no better than no change), and oxynitrides, the interface's own dipole and the other properties are unchecked.", "properties": {"barrier for holes": {"bar": "missed, with an error in a change of 0.63 eV, where 0.5 was allowed and predicting no change gives 1.03", "least_change_taken_as_resolved": "0.65 eV"}}, "failed": {"barrier for electrons": "an error in a change of 1.63 eV, against a bar of 0.50 and 1.60 for predicting no change"}}, "known_limit": "Against 12 measured cases on GaN and SiC, ten of this method's conduction edges were within about 0.8 eV, as often high as low. MgO's was about 3 eV too low, and that of an oxide of Al and Ti 1.5 eV too high. So a change in the barrier for electrons between insulators was no better than predicting none.", "caveats": ["By our own rule, a cell is partly crystallised if its cations' strongest Bragg peak is over half a perfect crystal's. Glassy ones have 0.15 to 0.4 of it, and some lie between.", "The hybrid's gaps of these glasses can miss those of real films by about 2 eV either way. Silica's is 9.9 eV against a measured 8.9 (Afanas'ev and Stesmans, 2000), and MgO's barriers on GaN are 2.3 eV for holes and 0.1 for electrons, against a measured 1.2 and 2.8 (Supardan and colleagues, 2019)."], "quench_ps": 13.8, "partly_crystallised": false, "density_g_cm3": 4.46, "optical_permittivity_zz": 3.206, "gap_ev": {"r2scan": 2.563, "hse06": 3.557, "dielectric_dependent_pbe0": 4.825, "dielectric_dependent_pbe0_with_vibrations": 4.238}, "cations": {"Ga": {"anions_around": 3.929, "median_bond_angstrom": 1.853}, "Sr": {"anions_around": 5.545, "median_bond_angstrom": 2.531}}, "largest_force_left_ev_angstrom": 0.038, "structure_from_learned_potential": {"lattice_angstrom": [[12.128, 0.0, 0.0], [0.0, 12.128, 0.0], [0.0, 0.0, 12.128]], "sites_fractional": [["Ga", 0.3299, 0.0723, 0.6015], ["Ga", 0.7813, 0.3193, 0.4731], ["O", 0.5326, 0.7525, 0.3873], ["Sr", 0.699, 0.8824, 0.2888], ["Sr", 0.0959, 0.9112, 0.2561], ["O", 0.5038, 0.5871, 0.8645], ["O", 0.7646, 0.0029, 0.8934], ["Sr", 0.9152, 0.3459, 0.7404], ["O", 0.4838, 0.5276, 0.3109], ["O", 0.4583, 0.7254, 0.1409], ["Ga", 0.5291, 0.6639, 0.2599], ["O", 0.4881, 0.1248, 0.6303], ["O", 0.7836, 0.716, 0.7649], ["Sr", 0.8948, 0.8947, 0.7935], ["Sr", 0.7523, 0.1926, 0.9509], ["Ga", 0.046, 0.2123, 0.078], ["Sr", 0.4086, 0.9067, 0.0682], ["Sr", 0.2248, 0.7798, 0.7204], ["O", 0.18, 0.5073, 0.18], ["O", 0.0641, 0.7377, 0.176], ["Ga", 0.4321, 0.2475, 0.7066], ["O", 0.7853, 0.1101, 0.1343], ["O", 0.0488, 0.7394, 0.5838], ["O", 0.8257, 0.1762, 0.5065], ["O", 0.7763, 0.5648, 0.9798], ["Sr", 0.6072, 0.164, 0.1872], ["O", 0.0338, 0.2007, 0.6474], ["O", 0.7322, 0.3377, 0.8072], ["Ga", 0.6379, 0.7403, 0.5046], ["O", 0.2886, 0.1772, 0.7036], ["Sr", 0.6287, 0.7011, 0.0221], ["Sr", 0.8611, 0.6232, 0.6031], ["O", 0.0188, 0.2712, 0.2117], ["Sr", 0.8861, 0.1429, 0.2963], ["Sr", 0.1955, 0.3143, 0.5849], ["O", 0.5444, 0.0677, 0.0197], ["O", 0.0896, 0.5987, 0.386], ["Sr", 0.8853, 0.4128, 0.073], ["O", 0.6742, 0.6502, 0.2154], ["Sr", 0.3586, 0.6487, 0.9834], ["Sr", 0.0152, 0.4051, 0.3516], ["O", 0.0774, 0.0668, 0.1194], ["O", 0.8352, 0.4241, 0.5719], ["O", 0.7045, 0.8699, 0.0912], ["Sr", 0.6134, 0.4306, 0.9342], ["Sr", 0.1164, 0.7589, 0.9843], ["O", 0.7792, 0.7589, 0.4604], ["O", 0.5925, 0.0398, 0.3812], ["O", 0.0316, 0.0594, 0.4243], ["Sr", 0.4786, 0.2116, 0.4266], ["Sr", 0.2041, 0.1722, 0.3059], ["Sr", 0.4119, 0.9832, 0.8234], ["Ga", 0.0746, 0.6016, 0.2297], ["Sr", 0.6378, 0.4185, 0.6523], ["O", 0.8865, 0.9858, 0.6141], ["O", 0.4128, 0.374, 0.6191], ["Sr", 0.6851, 0.0431, 0.5741], ["O", 0.2788, 0.6434, 0.5653], ["O", 0.3167, 0.0891, 0.4547], ["Ga", 0.0883, 0.5168, 0.8356], ["O", 0.5523, 0.8593, 0.9084], ["O", 0.9212, 0.7558, 0.9553], ["O", 0.282, 0.0772, 0.9477], ["O", 0.2123, 0.3418, 0.3936], ["O", 0.5923, 0.86, 0.5894], ["O", 0.668, 0.3421, 0.1002], ["O", 0.9564, 0.2356, 0.9565], ["Ga", 0.8578, 0.6409, 0.8766], ["Sr", 0.6775, 0.4518, 0.2717], ["Sr", 0.3371, 0.4165, 0.2476], ["Sr", 0.4472, 0.9139, 0.4648], ["O", 0.2204, 0.8957, 0.1083], ["O", 0.9489, 0.5524, 0.783], ["O", 0.199, 0.6198, 0.8433], ["Sr", 0.587, 0.7359, 0.7518], ["O", 0.4656, 0.2996, 0.8413], ["O", 0.3118, 0.8253, 0.8947], ["O", 0.1808, 0.276, 0.0374], ["O", 0.0568, 0.4879, 0.9825], ["O", 0.3316, 0.9302, 0.6432], ["Sr", 0.3826, 0.2319, 0.0203], ["Ga", 0.96, 0.1081, 0.5544], ["Ga", 0.1697, 0.9973, 0.0083], ["Sr", 0.343, 0.4652, 0.8023], ["O", 0.0651, 0.9536, 0.9057], ["O", 0.3285, 0.4456, 0.0103], ["O", 0.9377, 0.5359, 0.2178], ["O", 0.4063, 0.2296, 0.2304], ["O", 0.6294, 0.3375, 0.4681], ["O", 0.1418, 0.393, 0.7646], ["Ga", 0.1451, 0.6563, 0.5079], ["Ga", 0.6469, 0.9576, 0.9784], ["O", 0.8975, 0.9002, 0.2637], ["Ga", 0.1808, 0.4298, 0.0464], ["Sr", 0.8617, 0.7084, 0.1542], ["Sr", 0.1296, 0.1822, 0.8344], ["Sr", 0.4395, 0.546, 0.5008], ["Sr", 0.8904, 0.9669, 0.0609], ["Sr", 0.94, 0.8686, 0.466], ["O", 0.6108, 0.6113, 0.5832], ["O", 0.8282, 0.3372, 0.3326]]}, "structure_after_r2scan": {"lattice_angstrom": [[11.816, 0.136, -0.068], [0.136, 12.434, 0.237], [-0.068, 0.237, 11.996]], "sites_fractional": [["Ga", 0.3712, 0.0456, 0.6251], ["Ga", 0.7573, 0.3105, 0.5022], ["O", 0.5545, 0.7575, 0.3223], ["Sr", 0.6913, 0.9284, 0.2802], ["Sr", 0.0845, 0.9079, 0.3453], ["O", 0.4947, 0.6023, 0.8261], ["O", 0.7514, 0.0611, 0.9195], ["Sr", 0.9445, 0.3452, 0.7791], ["O", 0.4823, 0.5209, 0.2995], ["O", 0.4714, 0.6994, 0.1052], ["Ga", 0.5428, 0.6387, 0.2273], ["O", 0.5135, 0.1234, 0.6476], ["O", 0.7792, 0.7374, 0.6961], ["Sr", 0.8217, 0.9092, 0.8046], ["Sr", 0.7929, 0.2167, 0.036], ["Ga", 0.047, 0.2567, 0.09], ["Sr", 0.3899, 0.873, 0.1237], ["Sr", 0.2408, 0.7735, 0.6752], ["O", 0.1986, 0.5907, 0.0948], ["O", 0.0571, 0.7826, 0.1807], ["Ga", 0.4247, 0.2337, 0.7162], ["O", 0.7668, 0.0895, 0.1944], ["O", 0.1153, 0.7698, 0.5009], ["O", 0.8084, 0.1664, 0.5069], ["O", 0.7656, 0.5897, 0.904], ["Sr", 0.5631, 0.1498, 0.1901], ["O", 0.0144, 0.1799, 0.6783], ["O", 0.7717, 0.3423, 0.887], ["Ga", 0.6421, 0.719, 0.452], ["O", 0.305, 0.1309, 0.7339], ["Sr", 0.6449, 0.7125, 0.9942], ["Sr", 0.7827, 0.547, 0.5946], ["O", 0.9243, 0.3159, 0.1634], ["Sr", 0.895, 0.1722, 0.3173], ["Sr", 0.1754, 0.2784, 0.5843], ["O", 0.5276, 0.0056, 0.0589], ["O", 0.1638, 0.5854, 0.3357], ["Sr", 0.8761, 0.4807, 0.035], ["O", 0.6849, 0.5964, 0.171], ["Sr", 0.3546, 0.6448, 0.9582], ["Sr", 0.0157, 0.4206, 0.3166], ["O", 0.0691, 0.1236, 0.1714], ["O", 0.773, 0.3558, 0.644], ["O", 0.7391, 0.8618, 0.0874], ["Sr", 0.6054, 0.4428, 0.9207], ["Sr", 0.1121, 0.7806, 0.9748], ["O", 0.7886, 0.6726, 0.4282], ["O", 0.5577, 0.0503, 0.3753], ["O", 0.0384, 0.0845, 0.4459], ["Sr", 0.4591, 0.2168, 0.4387], ["Sr", 0.2181, 0.1541, 0.3194], ["Sr", 0.4154, 0.9847, 0.8747], ["Ga", 0.098, 0.6414, 0.199], ["Sr", 0.6887, 0.2201, 0.771], ["O", 0.8732, 0.9801, 0.6258], ["O", 0.3806, 0.3352, 0.6101], ["Sr", 0.6726, 0.033, 0.5483], ["O", 0.3057, 0.619, 0.5587], ["O", 0.3225, 0.0703, 0.4838], ["Ga", 0.0875, 0.5408, 0.7831], ["O", 0.6122, 0.8792, 0.8689], ["O", 0.9402, 0.7678, 0.8782], ["O", 0.2742, 0.1038, 0.9982], ["O", 0.1879, 0.3309, 0.392], ["O", 0.6348, 0.8536, 0.5117], ["O", 0.6158, 0.3192, 0.0951], ["O", 0.0058, 0.2321, 0.9478], ["Ga", 0.8606, 0.6638, 0.8104], ["Sr", 0.6661, 0.4157, 0.2618], ["Sr", 0.3022, 0.4289, 0.2547], ["Sr", 0.4419, 0.9065, 0.4335], ["O", 0.2425, 0.9684, 0.2203], ["O", 0.9456, 0.5692, 0.7228], ["O", 0.1952, 0.6403, 0.8084], ["Sr", 0.5714, 0.7499, 0.7084], ["O", 0.4957, 0.2838, 0.8367], ["O", 0.3099, 0.8396, 0.9419], ["O", 0.1666, 0.349, 0.1156], ["O", 0.0464, 0.4855, 0.9262], ["O", 0.3949, 0.9018, 0.6557], ["Sr", 0.3749, 0.2685, 0.0261], ["Ga", 0.9476, 0.1009, 0.57], ["Ga", 0.175, 0.0337, 0.0918], ["Sr", 0.338, 0.4839, 0.7484], ["O", 0.0749, 0.9708, 0.9944], ["O", 0.3133, 0.4439, 0.951], ["O", 0.9673, 0.5664, 0.1887], ["O", 0.3903, 0.2479, 0.2432], ["O", 0.6105, 0.3373, 0.4486], ["O", 0.1409, 0.4225, 0.711], ["Ga", 0.1915, 0.6487, 0.4637], ["Ga", 0.659, 0.9619, 0.9907], ["O", 0.884, 0.8891, 0.3262], ["Ga", 0.174, 0.4658, 0.0127], ["Sr", 0.8423, 0.709, 0.2371], ["Sr", 0.1184, 0.1095, 0.8496], ["Sr", 0.4705, 0.4906, 0.4966], ["Sr", 0.9124, 0.9611, 0.116], ["Sr", 0.8867, 0.8118, 0.528], ["O", 0.59, 0.621, 0.5555], ["O", 0.8422, 0.3721, 0.3916]]}, "run_times": ["r²SCAN and HSE06 on the channel's crystal in our DFT code (4 atoms): 11 s on 16 vCPUs (Intel Xeon).", "melt and quench of the insulator on the channel with PET-MAD, 10 runs (291 atoms): 673 to 2,054 s each on 16 vCPUs (AMD EPYC, Intel Xeon).", "r²SCAN relaxation of the stack in our DFT code, 10 runs (381 atoms): 412 to 1,429 s each on 16 vCPUs (AMD EPYC, Intel Xeon).", "melt, quench and vibrations of the glass with PET-MAD, on its energy's gradient, 6 runs (101 atoms): 3,035 to 3,146 s each on 4 vCPUs (AMD EPYC).", "r²SCAN relaxation of the glass in our DFT code, 6 runs (101 atoms): 178 to 667 s each on 16 vCPUs (AMD EPYC, Intel Xeon).", "levels of the glass in our DFT code, once with HSE06 and twice with dielectric-dependent PBE0, 6 runs (101 atoms): 271 to 488 s each on 16 vCPUs (AMD EPYC)."]}